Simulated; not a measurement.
{"formula": "Ca3ZnON2", "space_group": "P4/mmm", "property": "Seebeck coefficient against doping and temperature", "of": {"carriers": "holes"}, "method": {"name": "Boltzmann equation at a constant relaxation time, on r²SCAN's bands with spin–orbit coupling", "program": "The DFT code and BoltzTraP2 26.3.1", "known_error": "In our tests on 18 doped crystals with gaps under 1 eV in r²SCAN, it missed 76 measured coefficients by 24 μV/K in the median, and nine in ten by under 100. Our checks add no k-points between the lines that a note describes, so a value can occasionally be off by several times what they show, above all where many bands cross near an edge, as in a supercell."}, "notes": ["Each mass is that of one parabolic band with as many holes and the same conductivity or Seebeck coefficient. Those are of the holes alone, and count the undoped crystal's own among them.", "The values without an axis are for grains of all orientations side by side.", "While one sign of carrier conducts, the coefficient depends on how the relaxation time changes with energy, and not on its length. The second set of values has scattering in proportion to the density of states, which in doped crystals missed measurements by more, nearly always falling short, and sometimes had the wrong sign.", "The highest power factor is sought among the dopings of 10¹⁷ to 10²¹ per cm³ that give the coefficient the carriers' own sign, and leave the Fermi level within 0.5 eV of the gap.", "Doping only moves the Fermi level in the static crystal's bands, which is crude at 10²¹ per cm³. Phonon drag and polarons are left out, and whether the crystal can be so doped or so heated isn't calculated."], "caution": "Some of these results are doubtful; see the notes after them.", "structure": {"cell": {"a": 3.526, "c": 8.598}, "sites": [["Ca", "1a", 0, 0, 0], ["Ca", "2h", 0.5, 0.5, 0.266], ["Zn", "1b", 0, 0, 0.5], ["O", "1c", 0.5, 0.5, 0], ["N", "2g", 0, 0, 0.2879]], "relaxed_in": "r²SCAN", "starting_structure": "a calculated one from the Alexandria database"}, "values": {"net_doping_per_cm3": [1e+18, 1e+19, 1e+20, 1e+21], "seebeck_coefficient_microvolt_per_K": {"300 K": [556, 361, 183, 48], "600 K": [647, 456, 262, 88], "900 K": [165, 465, 304, 119]}, "seebeck_coefficient_with_scattering_by_density_of_states_microvolt_per_K": {"300 K": [469, 276, 121, 38], "600 K": [587, 395, 211, 69], "900 K": [220, 428, 262, 93]}, "seebeck_coefficient_by_axis_microvolt_per_K": {"a": {"300 K": [560, 365, 187, 49], "600 K": [651, 460, 266, 90], "900 K": [171, 468, 307, 120]}, "c": {"300 K": [521, 325, 140, 11], "600 K": [588, 397, 202, 39], "900 K": [76, 399, 244, 73]}}, "conductivity_over_relaxation_time_1e18_per_ohm_m_s": {"300 K": [0.028, 0.28, 2.7, 24], "600 K": [0.026, 0.26, 2.6, 23], "900 K": [0.085, 0.26, 2.4, 22]}, "conductivity_over_relaxation_time_by_axis_1e18_per_ohm_m_s": {"a": {"300 K": [0.038, 0.38, 3.8, 35], "600 K": [0.037, 0.36, 3.6, 33], "900 K": [0.12, 0.36, 3.4, 32]}, "c": {"300 K": [0.0085, 0.084, 0.72, 2.3], "600 K": [0.0054, 0.053, 0.48, 2.2], "900 K": [0.014, 0.039, 0.35, 2.0]}}, "undoped_seebeck_coefficient_microvolt_per_K": {"600 K": 21, "900 K": 6}, "undoped_seebeck_coefficient_with_scattering_by_density_of_states_microvolt_per_K": {"600 K": 161, "900 K": 81}, "undoped_seebeck_coefficient_by_axis_microvolt_per_K": {"a": {"600 K": 27, "900 K": 10}, "c": {"600 K": -55, "900 K": -74}}, "undoped_conductivity_over_relaxation_time_1e18_per_ohm_m_s": {"600 K": 0.0032, "900 K": 0.081}, "undoped_conductivity_over_relaxation_time_by_axis_1e18_per_ohm_m_s": {"a": {"600 K": 0.0044, "900 K": 0.11}, "c": {"600 K": 0.0007, "900 K": 0.014}}, "undoped_carriers_of_each_sign_per_cm3": {"600 K": 6.3e+16, "900 K": 1.7e+18}, "fermi_level_below_the_valence_band_top_eV": {"300 K": [-0.09, -0.03, 0.04, 0.2], "600 K": [-0.25, -0.13, -0.01, 0.19], "900 K": [-0.37, -0.25, -0.07, 0.18]}, "conductivity_mass_in_electron_masses": {"300 K": [1.0, 1.0, 1.0, 1.2], "600 K": [1.1, 1.1, 1.1, 1.2], "900 K": [1.2, 1.2, 1.2, 1.3]}, "seebeck_mass_in_electron_masses": {"300 K": [1.6, 1.7, 1.8, 1.6], "600 K": [1.7, 1.7, 1.7, 1.6], "900 K": [1.6, 1.6, 1.6, 1.5]}, "highest_power_factor_over_relaxation_time_1e10_W_per_m_K2_s": {"300 K": 10, "600 K": 23, "900 K": 34}, "doping_at_that_power_factor_per_cm3": {"300 K": 2e+20, "600 K": 4e+20, "900 K": 5e+20}, "seebeck_coefficient_at_that_power_factor_microvolt_per_K": {"300 K": 130, "600 K": 159, "900 K": 166}, "gap_of_these_bands_eV": 0.82}, "ground_state": {"method": "r²SCAN", "program": "dft", "energy_above_hull_meV_per_atom": 11, "magnetic_order": "none"}, "notes_on_the_results": {"notes": ["The undoped crystal's own electrons and holes change the coefficient by 10 μV/K or more up to 10¹⁹ per cm³ at 900 K, and the second set's often at heavier doping and lower temperature too. Those values hang on the gap, and on giving electrons and holes the same relaxation time. r²SCAN usually makes a gap too narrow. HSE06 gives these bands a gap of 1.47 eV.", "The bands have a gap of 0.82 eV, against a gap of 0.84 eV without spin–orbit coupling.", "Within 0.3 eV of their top, the valence bands have maxima at Z (one valley) and at Z (one valley, 0.03 eV lower). Valleys with a barrier of under 15 meV between them count as one. Where two bands cross, the interpolation can make the crossing look like a valley.", "The sums count the calculated bands' states within 1.2 eV of the band edges, with BoltzTraP2's limit on the Fermi function's argument (fd._FD_XMAX) set to 60. For the second set, our script finds the mean squared velocity at each energy in bins of 0.005 meV, on up to eight randomly shifted k-meshes.", "BoltzTraP2 interpolated the bands from 411 k-points that symmetry leaves distinct, and misses further points near the edges by about 1 meV. The crystal's lattice planes lie up to 8.6 Å apart, so each k-point near a band edge was put on a line of 12 across the zone, at right angles to those planes. As a check, the sums were repeated with lines of half as many, and with a Fourier series that is smoother from one line to the next, each time with other random shifts. That changes the given tables of Seebeck coefficients and conductivities by 1% or less, with a coefficient's size taken as at least 86 μV/K and at most 500.", "The undoped values hang on the gap, and the coefficient above all on the assumption that electrons and holes have the same relaxation time. At 600 K they hold only for a perfect crystal, since a real one's defects can outnumber so few carriers. At 300 K so few carriers cross the gap that they aren't given.", "The remaining notes are on the crystal's structure and ground state.", "At its size, the gap in r²SCAN is typically 20 to 40% too narrow, by our tests, and can be under half the real one."]}, "run_times": {"this_property": ["r²SCAN+SOC single point with band energies, 3 runs (7 atoms, 192 k-points): from 6 s (bands at 64 k-points) to 21 s (bands at 109 k-points) on 16 vCPUs, summing to 37 s.", "r²SCAN+SOC single point with band energies (7 atoms, 192 k-points, bands at 234 k-points): 2.6 min on 4 vCPUs (Intel Xeon).", "BoltzTraP2, band interpolation and Boltzmann transport, 3 runs (7 atoms, 6 bands): from 7 s (411 irreducible k-points) to 12 s (273 irreducible k-points) on 4 vCPUs (AMD EPYC), summing to 30 s.", "BoltzTraP2, band interpolation and search for valleys (7 atoms, 6 bands, 183 irreducible k-points): 4 s on 4 vCPUs (AMD EPYC).", "Together these used 23 vCPU-minutes."]}}